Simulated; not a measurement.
{"step": "NiCl2* + Al* → AlCl* + NiCl*", "face": "NiAl(110)", "about": "Part of a network of reactions for the thermal atomic layer deposition of NiAl on itself. The slab was cut from the crystal at rev-vdW-DF2's lattice (a = 2.881 Å), and is 6.2 Å thick, with its lowest 50% of atoms held and Al and Ni outermost. In rev-vdW-DF2 it had the lowest surface energy of 8 endings of 5 low-index faces that aren't polar, each in its smallest cell, at chemical potentials midway between those of the film's equilibria with its two neighbouring solids. In rev-vdW-DF2's tests of this slab with Cl, CO and an adatom, a finer k-mesh than the energies' moved an energy of adsorption by up to 0.02 eV (1.2%), a wider cell (where the site was the same) by 0.01 eV (1.1%), and more held layers by 0.04 eV (2.9%), where the percentages are of those energies' mean size.", "method": "Plane-wave PAW DFT in our DFT code. rev-vdW-DF2 made the structures and vibrations, from starts that learned potentials proposed, and r²SCAN+rVV10, optB88-vdW and RPBE are single points on those structures. optB88-vdW is close kin to rev-vdW-DF2, so their agreement shows little, and RPBE has no dispersion, so it binds large fragments too weakly. A star marks what is adsorbed. Each fragment is alone in its cell on a clean face, where a film that grows is crowded and rough. Energies are electronic, with no zero-point energy unless they say so. The slab is Al32Ni32, with its lowest 32 atoms held, in a cell of 0.94 nm² by 22.5 Å, with a dipole correction. Its k-mesh is 2×2 shifted for structures and 3×3 for energies, which are extrapolated from a Gaussian smearing of 0.2 eV. Each energy had a search for lower electronic states. rev-vdW-DF2's also tested for a magnet, and the other methods have spin only where it found one. Wavenumbers are with the slab held still, so by the reduced mass the stretch of a bond to one of its atoms is too low, by up to about half where that atom is much the lighter. Reactants and products are each at their lowest found, and apart, from runs that aren't among those timed here. For a metal complex that any cycle doses, a whole silane, H2, O2, O3 and N2O, that is only among the forms in which it lands from the gas. Atoms count as bonded within 1.22 times the sum of their covalent radii plus 0.1 Å, and hollows of different stacking aren't told apart.", "search": "The learned potential PET-MAD began 18 scans and 40 guesses with the bonds half made, and refined the lowest, which it also tried at 24 other places. Another learned potential climbed from 32 copies of the lowest tops. DFT tried 3 of the lowest paths, and a lower one may exist. Moves between sites and conformers are taken to be faster than the step. One calculator jumped between all these structures, which is the likely cause of any warning on its trajectory's energy.", "known_errors": ["Against 15 barriers of small molecules on Ru, Rh, Ir and NiAl, derived from measurements (three are those of functionals that match molecular beams, one of them RPBE), the mean absolute error was 0.41 eV (46% of the mean size) in rev-vdW-DF2, 0.50 (55%) in r²SCAN+rVV10, 0.35 (39%) in optB88-vdW and 0.16 (18%) in RPBE. On average rev-vdW-DF2 put the 7 from the gas 0.56 eV (77%) too low, the 5 splittings on the surface 0.29 eV (31%) too low and the 3 recombinations 0.28 eV (22%) too high. In rev-vdW-DF2, 29 differences between them of over 0.2 eV (0.87 on average) were 58% off, and 86% had the right sign. So rev-vdW-DF2 missed our pass mark (0.2 eV and 25%, with differences under 50% off and 85% right in sign). RPBE met it. Trends between faces are barely tested. No measured case had a halogen, a precursor or a large ligand, or was on Mo or a silicide.", "In all 26 whole reactions that were checked against tabulated enthalpies (of metal halides, carbonyls and RuO₄), all four methods put the way from the gaseous precursor to the film too far uphill, by a mean 1.6 to 1.9 eV a molecule (47% to 57% of the mean size). Their spread doesn't show this error, and how it's shared among the steps is unknown.", "A random 162 steps were searched again on PET-MAD alone, about three times as hard and from another seed. In rev-vdW-DF2 its top was over 0.1 eV lower (about 14% of a typical barrier) in 24, and that much higher in 11. Only 10 of the lower ones were converged saddles that lead to the products, and those were at most 0.5 eV lower.", "As a test of the program alone, VASP made r²SCAN+rVV10 single points on the same structures for 1099 steps of smaller fragments without spin. Its barriers differed from our DFT code's by a mean 0.004 eV (0.6% of their mean size), and by at most 0.03."], "outcome": "The top is a saddle that was converged on DFT's forces, with a negative curvature along its mode. DFT relaxations from its two sides gave the structures before and after it. Those could stop at 0.05 eV/Å, so either may be a shelf and no true minimum.", "top_above_the_reactants_eV": {"r²SCAN+rVV10": 0.04, "optB88-vdW": 0.1, "RPBE": 0.12}, "reaction_energy_eV": {"rev-vdW-DF2": -0.94, "r²SCAN+rVV10": -1.09, "optB88-vdW": -0.95, "RPBE": -1.18, "range": "0.24 eV, 23% of their mean size (0.15 eV without RPBE)", "signs": "agree"}, "rates": {"about": "By transition-state theory, at kT/h over the highest in free energy of the top and the two sides, with no tunnelling, diffusion or count of equivalent paths. Where two fragments meet, a constant is per site, and is to be multiplied by both coverages. The adsorbate's atoms vibrate harmonically on a rigid slab, with imaginary modes and those under 50 cm⁻¹ raised to that, which understates the entropy of what is loosely bound.", "°C": [200, 300, 400], "forward": {"rev-vdW-DF2_zero_point_change_to_the_top_eV": -0.01, "rev-vdW-DF2_prefactor_over_the_top_at_300_°C_per_s": "2.6e+12", "log10_rate_constant_per_s": {"rev-vdW-DF2": [11.6, 11.8, 11.9], "r²SCAN+rVV10": [12.0, 12.1, 12.1], "optB88-vdW": [11.4, 11.6, 11.7], "RPBE": [11.1, 11.4, 11.5], "range": [0.9, 0.7, 0.6], "range_without_RPBE": [0.6, 0.5, 0.4]}}, "backward": {"rev-vdW-DF2_zero_point_change_to_the_top_eV": -0.02, "rev-vdW-DF2_prefactor_over_the_top_at_300_°C_per_s": "2.1e+12", "log10_rate_constant_per_s": {"rev-vdW-DF2": [1.7, 3.5, 4.9], "r²SCAN+rVV10": [0.4, 2.5, 4.0], "optB88-vdW": [1.3, 3.3, 4.6], "RPBE": [-1.4, 1.0, 2.7], "range": [3.1, 2.5, 2.2], "range_without_RPBE": [1.3, 1.0, 0.9]}}}, "in_rev-vdW-DF2": {"apart": {"NiCl2*": "Ni to 2 Al and 2 Ni; Cl to 1 Al (×2)", "Al*": "Al to 2 Al and 2 Ni", "AlCl*": "Al to 2 Al and 2 Ni", "NiCl*": "Ni to 2 Al and 2 Ni; Cl to 1 Al"}, "along_the_path": {"before": {"eV_against_the_top_on_the_structures_mesh": -0.26, "parting_Ni1–Cl2_Å": 2.35, "forming_Cl2–Al4_Å": 4.12, "bonded": "Ni to 2 Al and 2 Ni; Cl to 1 Al; Cl to 1 Ni; Al to 2 Al and 2 Ni"}, "top": {"eV_against_the_top_on_the_structures_mesh": 0.0, "parting_Ni1–Cl2_Å": 2.19, "forming_Cl2–Al4_Å": 3.24, "bonded": "Ni to 2 Al and 2 Ni; Cl to 1 Ni; Al to 2 Al and 2 Ni"}, "after": {"eV_against_the_top_on_the_structures_mesh": -1.26, "parting_Ni1–Cl2_Å": 3.86, "forming_Cl2–Al4_Å": 2.11, "bonded": "Ni to 2 Al and 2 Ni; Cl to 1 Ni; Al to 2 Al and 2 Ni"}}, "at_the_top": {"bonds_to_the_slab_Å": {"Ni1–Al(s)": [2.35, 2.37], "Ni1–Ni(s)": [2.62, 2.74], "Cl3–Ni(s)": [2.33], "Al4–Ni(s)": [2.38, 2.41], "Al4–Al(s)": [2.71, 2.87]}, "own_bonds_Å": {"Ni1–Cl2": 2.19, "Ni1–Cl3": 2.25, "Ni1–Al4": 2.38}, "bader_charge_e": -0.68, "bader_charges_e": {"Ni1": -0.63, "Cl2": -0.55, "Cl3": -0.51, "Al4": 1.02}, "work_function_eV": {"clean": 4.89, "with_it": 5.33}, "d_band_centre_of_the_bonded_atoms_when_clean_eV": -1.53, "largest_move_of_a_slab_atom_Å": 0.18, "wavenumbers_cm-1": "75i 42 52 79 125 135 159 165 233 244 266 311", "structure_Å": "Ni1 0.00 0.00 1.71; Cl2 -1.73 -0.59 2.92; Cl3 1.92 -1.01 2.30; Al4 -0.72 2.27 1.77; Al(s) -0.98 -1.27 -0.01; Al(s) 0.90 1.21 -0.12; Ni(s) -1.69 1.14 -0.12; Ni(s) 1.59 -1.19 0.00; Al(s) -2.59 3.53 0.01; Ni(s) -0.05 3.59 -0.09"}}, "notes_on_the_results": {"doubts": ["The minimum just after the top lies 0.30 eV below the products apart, so the way back from there is that much higher.", "The minimum just before the top, with the reactants side by side, lies 0.16 eV below them apart, so the barrier from there is that much higher."]}, "run_times": ["a search for a fragment's poses with the learned potential PET-MAD (67 atoms): 563 s on 16 vCPUs (AMD EPYC).", "a search for a step's saddles with the learned potential PET-MAD (68 atoms): 450 s on 16 vCPUs (AMD EPYC).", "rev-vdW-DF2 search for a saddle and its ends in our DFT code, with the learned potential PET-MAD choosing the steps, 2 runs (68 atoms): 500 to 821 s each on 16 vCPUs (AMD EPYC).", "rev-vdW-DF2 relaxation of a slab in our DFT code (64 atoms): 23 s on 16 vCPUs (AMD EPYC).", "rev-vdW-DF2 single point on a slab in our DFT code, with a search for lower electronic states, 3 runs (64 to 68 atoms): 11 to 289 s each on 16 vCPUs (AMD EPYC).", "r²SCAN+rVV10 single point on a slab in our DFT code, with a search for lower electronic states, 2 runs (64 to 68 atoms): 71 to 117 s each on 16 vCPUs (AMD EPYC).", "optB88-vdW single point on a slab in our DFT code, with a search for lower electronic states, 2 runs (64 to 68 atoms): 18 to 42 s each on 16 vCPUs (AMD EPYC).", "RPBE single point on a slab in our DFT code, with a search for lower electronic states, 2 runs (64 to 68 atoms): 17 to 33 s each on 16 vCPUs (AMD EPYC).", "searches for saddles and their ends with a learned potential, and not DFT (68 atoms): 25 s on one shared H100.", "rev-vdW-DF2 force constants of an adsorbate by finite differences in our DFT code (68 atoms): 262 s on 16 vCPUs (AMD EPYC)."]}